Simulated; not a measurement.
{"material": "amorphous Si₅₃La₃₀Hf₁₇ oxide", "family": "optical oxide films and glasses", "design": {"base": "Si", "second": "La", "second_percent": 30, "third": "Hf", "third_percent": 17, "fourth": null, "fourth_percent": 0}, "nominal_atomic_percent": {"Hf": 5.96, "La": 10.53, "O": 64.91, "Si": 18.6}, "method": "One cell of this glass, which learned potentials quenched from the melt and DFT then relaxed. One cell's values scatter about the glass's. Springs kept the hot anions from pairing. So fast a quench leaves more disorder than a real glass has, and the composition may really crystallise or unmix. VASP then calculated the cells in r²SCAN+rVV10 at one k-point, without spin. A cell counts as relaxed if no force is over 0.15 eV/Å. A learned potential proposes how the ions follow a strain or a field, and directions in which it slides are pinned. That can leave one cell's modulus a fifth too high. The moduli are Voigt's averages, an upper bound. Neighbours are counted within 1.32 times the cation's usual distance to its three nearest anions, and their means are over the cations. The mean bond length averages each kind of bond's median. The formation energy is from the elements' crystals and molecules, whose runs had their own cutoff and k-meshes, with no correction. The electrons' responses are plain r²SCAN's. The spectrum is of independent electrons on a finer mesh, with the empty bands raised by HSE06's shift. Tauc's line is fitted where α is 30,000 to 200,000 per cm, and no gap is given where it ends well below the cells' lowest transitions. The index is at 633 nm, from ε∞ in a finite field, with that spectrum's dispersion.", "check_against_measurements": {"summary": "Against measurements on dense films and bulk glasses of oxides and oxynitrides, this method's mean error, and its root-mean-square error in a change, were: density 1% low and 5% (45 cases); Young's modulus 18% low and 21% (29 cases); index 1% high and 3% (34 cases); dielectric constant κ 3% low and 37% (76 cases); Tauc gap 13% low and 23% (31 cases, and 1 with no value). Over amorphous materials of all sorts, they were 1% high and 2% for 50 bond lengths, and 1% high and 13% for 53 coordination numbers. No formation energy or thermal conductivity was compared.", "properties": {"density": {"bar": "met", "least_change_taken_as_resolved": "12%"}, "Young's modulus": {"bar": "missed, with an error in a change of 21% (23% among films), against a bar of 11% and 64% for predicting no change", "least_change_taken_as_resolved": "26%"}, "refractive index": {"bar": "missed, with an error in a change of 4.1% among films, against a bar of 3.5% and 19% for predicting no change", "least_change_taken_as_resolved": "7%"}, "dielectric constant κ": {"bar": "missed, with an error in a change of 37% (45% among films), against a bar of 15% and 90% for predicting no change", "least_change_taken_as_resolved": "57%"}, "Tauc gap": {"bar": "missed, with an error in a change of 23%, against a bar of 9% and 39% for predicting no change", "least_change_taken_as_resolved": "26%"}, "mean bond length": {"bar": "missed, with an error in a change of 2.7% among films, against a bar of 2% and 22% for predicting no change", "least_change_taken_as_resolved": "4%"}, "mean coordination number": {"bar": "missed, with an error in a change of 13% (15% among films), against a bar of 10% and 69% for predicting no change", "least_change_taken_as_resolved": "17%"}}}, "known_limit": "In the comparison with measurements, five of nine films with much La or Zr had a calculated κ of 1.6 to 1.8 times the measured one, though two of LaLuO₃ had a third too little. So a rise in κ that comes from adding either may not be real.", "atoms_in_the_cell": {"Hf": 6, "La": 10, "O": 63, "Si": 18}, "density_g_per_cm3": 4.864, "youngs_modulus_gpa": 82.174, "mean_coordination": 5.265, "mean_bond_length_angstrom": 2.071, "formation_energy_ev_per_atom": -3.38, "static_dielectric_constant": 11.49, "refractive_index": 1.77, "tauc_gap_ev": 6.599, "bulk_modulus_gpa": 70.239, "shear_modulus_gpa": 31.484, "electronic_dielectric_constant": 3.079, "hse06_gap_between_levels_at_gamma_ev": 6.135, "failures": [], "structure_from_the_learned_potential": {"cubic_cell_side_angstrom": 11.103, "positions_angstrom": {"Hf": [[3.78, 8.506, 8.184], [9.46, 7.775, 5.306], [4.836, 11.078, 10.094], [4.256, 6.775, 2.819], [3.22, 1.285, 7.605], [10.352, 4.798, 4.7]], "La": [[0.194, 0.246, 5.438], [1.065, 3.937, 1.068], [4.54, 3.099, 1.062], [6.935, 9.494, 2.957], [8.289, 4.51, 0.935], [1.807, 7.19, 5.461], [7.207, 1.23, 6.77], [4.914, 3.88, 5.808], [7.495, 5.993, 7.727], [4.084, 10.398, 4.933]], "O": [[8.838, 9.971, 1.752], [8.208, 8.265, 6.919], [3.317, 3.049, 4.403], [2.507, 5.415, 8.025], [2.126, 2.952, 7.395], [4.22, 6.861, 0.862], [2.327, 7.659, 2.942], [8.527, 4.948, 3.613], [0.612, 0.563, 8.843], [2.27, 0.315, 6.215], [1.793, 8.234, 8.395], [6.278, 8.37, 0.917], [6.502, 6.852, 10.215], [11.011, 8.221, 6.631], [3.563, 8.498, 6.233], [3.122, 4.394, 10.534], [10.668, 6.844, 8.923], [9.695, 0.338, 7.166], [6.568, 5.513, 5.517], [4.223, 0.462, 0.804], [8.286, 1.275, 3.353], [0.598, 2.335, 10.725], [8.444, 6.751, 0.997], [2.475, 1.959, 1.814], [10.624, 5.21, 0.016], [0.287, 9.263, 2.173], [1.058, 4.437, 3.565], [1.623, 11.054, 0.249], [6.051, 5.778, 2.96], [9.691, 9.614, 4.247], [7.142, 10.26, 8.372], [6.454, 10.089, 5.916], [5.809, 0.499, 3.495], [4.043, 10.512, 8.227], [9.925, 3.037, 1.998], [9.241, 5.829, 6.103], [2.937, 1.313, 9.675], [5.414, 1.73, 9.117], [6.49, 2.856, 2.238], [4.885, 8.503, 3.556], [3.412, 5.629, 4.551], [5.797, 8.047, 7.691], [3.278, 4.7, 2.258], [9.095, 0.24, 9.724], [4.586, 9.007, 10.185], [6.994, 3.358, 7.831], [8.763, 5.083, 9.416], [0.761, 4.907, 6.173], [10.818, 6.727, 4.264], [6.705, 2.58, 4.912], [4.807, 1.535, 6.479], [10.245, 2.58, 4.611], [4.814, 4.342, 8.496], [7.787, 7.449, 4.139], [6.355, 3.716, 10.584], [1.486, 9.486, 4.537], [0.158, 4.32, 8.678], [6.696, 10.963, 10.8], [10.521, 9.432, 8.836], [10.666, 0.553, 2.99], [4.122, 6.742, 9.453], [8.269, 8.808, 10.281], [2.7, 10.368, 2.535]], "Si": [[6.861, 9.127, 7.157], [2.687, 0.432, 1.394], [2.669, 4.348, 3.746], [0.19, 8.161, 8.244], [9.76, 1.961, 3.168], [5.071, 7.544, 10.8], [1.388, 1.097, 10.189], [1.325, 4.339, 7.569], [7.846, 10.316, 9.904], [5.977, 3.267, 9.096], [3.587, 5.202, 9.254], [10.249, 11.0, 8.623], [10.09, 10.086, 2.69], [10.34, 5.368, 9.544], [7.549, 7.696, 0.122], [6.74, 1.839, 3.461], [7.244, 5.887, 4.069], [1.682, 9.127, 2.967]]}}, "structure_relaxed_by_dft": {"cubic_cell_side_angstrom": 11.07, "positions_angstrom": {"Hf": [[3.77, 8.487, 8.177], [9.432, 7.749, 5.284], [4.825, 11.052, 10.068], [4.236, 6.753, 2.827], [3.227, 1.278, 7.598], [10.309, 4.775, 4.677]], "La": [[0.207, 0.27, 5.416], [1.058, 3.925, 1.042], [4.526, 3.057, 1.033], [6.944, 9.477, 2.985], [8.251, 4.501, 0.934], [1.796, 7.157, 5.477], [7.236, 1.24, 6.721], [4.876, 3.859, 5.809], [7.477, 5.988, 7.714], [4.091, 10.366, 4.933]], "O": [[8.801, 9.943, 1.693], [8.205, 8.258, 6.902], [3.34, 3.006, 4.36], [2.524, 5.437, 7.967], [2.181, 2.972, 7.362], [4.208, 6.849, 0.873], [2.317, 7.614, 2.958], [8.486, 4.913, 3.613], [0.621, 0.566, 8.78], [2.28, 0.323, 6.187], [1.781, 8.222, 8.393], [6.264, 8.368, 0.915], [6.506, 6.839, 10.201], [10.971, 8.192, 6.612], [3.561, 8.444, 6.225], [3.113, 4.369, 10.469], [10.612, 6.822, 8.893], [9.652, 0.34, 7.12], [6.528, 5.494, 5.52], [4.204, 0.445, 0.812], [8.247, 1.242, 3.348], [0.555, 2.298, 10.701], [8.435, 6.753, 1.026], [2.437, 1.94, 1.809], [10.583, 5.211, 0.024], [0.275, 9.202, 2.149], [1.049, 4.374, 3.554], [1.608, 10.984, 0.239], [6.02, 5.737, 2.949], [9.616, 9.571, 4.198], [7.131, 10.267, 8.353], [6.463, 10.071, 5.89], [5.766, 0.505, 3.483], [4.039, 10.485, 8.2], [9.877, 3.021, 1.992], [9.212, 5.809, 6.085], [2.922, 1.298, 9.664], [5.353, 1.765, 9.119], [6.476, 2.842, 2.205], [4.889, 8.475, 3.545], [3.387, 5.585, 4.54], [5.79, 8.047, 7.69], [3.261, 4.668, 2.228], [9.084, 0.286, 9.699], [4.581, 8.999, 10.169], [7.001, 3.34, 7.814], [8.74, 5.018, 9.373], [0.743, 4.885, 6.153], [10.785, 6.696, 4.237], [6.679, 2.596, 4.884], [4.819, 1.52, 6.48], [10.193, 2.547, 4.611], [4.842, 4.381, 8.45], [7.749, 7.415, 4.14], [6.34, 3.736, 10.558], [1.445, 9.443, 4.535], [0.2, 4.303, 8.675], [6.683, 10.987, 10.784], [10.467, 9.414, 8.811], [10.63, 0.537, 2.957], [4.122, 6.744, 9.439], [8.247, 8.81, 10.244], [2.678, 10.319, 2.541]], "Si": [[6.859, 9.12, 7.149], [2.664, 0.409, 1.392], [2.663, 4.302, 3.718], [0.178, 8.142, 8.228], [9.72, 1.937, 3.156], [5.079, 7.545, 10.797], [1.368, 1.074, 10.159], [1.345, 4.339, 7.541], [7.832, 10.329, 9.893], [5.97, 3.273, 9.068], [3.593, 5.21, 9.211], [10.214, 10.982, 8.584], [10.048, 10.04, 2.649], [10.311, 5.341, 9.515], [7.553, 7.697, 0.136], [6.707, 1.836, 3.444], [7.205, 5.853, 4.067], [1.658, 9.078, 2.968]]}}, "run_times": ["melt and quench on the learned potential PET-MAD-S 1.6 (with VASP's single points, to correct its pressure), 6 runs (97 to 102 atoms): 6,367 to 8,955 s each on 4 vCPUs (AMD EPYC, Intel Xeon).", "r²SCAN+rVV10 relaxation in VASP, 6 runs (97 to 102 atoms): 442 to 1,055 s each on 16 vCPUs (AMD EPYC, Intel Xeon).", "r²SCAN response to a field in VASP, 4 runs (97 atoms): 1,125 to 2,959 s each on 16 vCPUs (AMD EPYC, Intel Xeon).", "r²SCAN response to a field in VASP (again, by damped steps, as the Born charges had missed their sum rule) (97 atoms): 1,361 s on 16 vCPUs (Intel Xeon).", "r²SCAN+rVV10 force constants in VASP, 4 runs (97 atoms): 776 to 2,287 s each on 16 vCPUs (AMD EPYC, Intel Xeon).", "r²SCAN+rVV10 elastic constants in VASP, 6 runs (97 to 102 atoms): 1,047 to 1,585 s each on 16 vCPUs (AMD EPYC, Intel Xeon).", "HSE06 levels in VASP, 4 runs (97 atoms): 231 to 319 s each on 16 vCPUs (AMD EPYC, Intel Xeon).", "r²SCAN optical spectrum in VASP, 4 runs (97 atoms): 721 to 1,310 s each on 16 vCPUs (AMD EPYC, Intel Xeon)."]}